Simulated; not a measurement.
{"property": "hyperfine couplings of a paramagnetic defect, as ESR and ENDOR would see them", "host": "anatase TiO₂", "formula": "TiO2", "defect": "Fe on a site of Ti", "symbol": "Fe_Ti", "charge": 0, "spin_S": "2", "method": "Every coupling is calculated by DFT, and not measured, in the plane-wave PAW program VASP 6.6.1 (a patched build), with the tensors as in Szász, Hornos, Marsman and Gali (Phys. Rev. B 88, 075202). Each is under its method's name: the screened hybrid HSE06; DD-PBE0, an unscreened hybrid with a share of 1/ε∞ = 0.166 of exact exchange (with ε∞ from r²SCAN in our DFT code); the meta-GGA r²SCAN; or the GGA PBEsol. With less exact exchange a trapped carrier tends to spread further. The cell has 162 sites, on r²SCAN's lattice from our DFT code, with the Γ point alone, a cutoff of 400 eV and the PAW files Fe_pv, O and Ti_sv. The starting structure and the spin came from an earlier search over sites, shapes and spins, in r²SCAN and HSE06 in our DFT code. HSE06 relaxed it at that spin, aiming at forces under 0.05 eV/Å. Each method was then made self-consistent at that one structure and spin, from HSE06's orbitals. The contact term includes VASP's perturbative term for the core's polarisation at Fe, O and Ti, which VASP finds with a GGA's potential in every method. No zero-field splitting is given, since this method can't give one for spins on heavier atoms or on separate anions. The calculation is scalar-relativistic, with no spin–orbit coupling, and so has no g shift and no orbital term. It has no vibrations either. Nuclear spins, moments and abundances are from EasySpin's table, after Stone (IAEA INDC(NDS)-0658 and 0650).", "lab_check": "For transition-metal guests' own nuclei, the method missed its check against 28 measured couplings: HSE06's median error in a coupling's size was 39%, with 8 within 30%. DD-PBE0's was 39%, r²SCAN's 51% and PBEsol's 48%. Even the 16 d³ and d⁵ ions of V to Fe, which have little orbital moment, were all too small in size in HSE06, by 30 to 57%. The 5 d⁷ and d⁸ ions of Co, Ni and Cu, whose orbital term is left out, were all too large, by 15 to 216%. For nuclei other than transition-metal guests' own, the method passed its check against 73 measured couplings of 45 centres: HSE06's median error in a coupling's size was 7%, with 65 within 30%. DD-PBE0's was 7%, r²SCAN's 10% and PBEsol's 19%. HSE06's median error in 16 measured quadrupole couplings' sizes was 8%, and 58 of 71 centres had the point group of their source's model. Signs weren't checked, and many of the measured values were read from abstracts or from others' tables. Another 8 measured centres have no finished calculation.", "known_error": "In tests in HSE06 on a few centres, the largest coupling of the atom with the most spin changed by up to 7% in a cell twice as large (5 centres, in SiC, AlN, Si₃N₄ and HfO₂), by up to 3% with a higher cutoff and finer grids (9 centres), and by under 1% when relaxed further (10). In the first two of those tests, weaker couplings changed by up to 11% and 6%. All of those were at the Γ point. For five more centres in smaller cells of InGaZnO₄, In₂O₃ and ZnO, three of them at a mean-value point, the higher cutoff and finer grids changed none by over 4%. In narrower gaps the spin reaches further, and the errors are larger: for Se⁺ in Si, in PBEsol, 512 sites on a mesh changed the nearest Si's coupling by about 20%, and a weaker one by over a factor of two. Each PAW file was tested on a few small radicals or free ions, against all-electron X2C in PySCF in the same functional, with the coupling's operator by our own code. Each isotope below has VASP's error in a for the worst test with s-like spin, and for the worst with pure p or d spin, whose a comes from polarisation alone, where there was such a test. Those errors are percentages of the all-electron HSE06 value, and a positive one lies on the side away from zero. With p or d spin, much of r²SCAN's and PBEsol's difference from HSE06 in a is this error in the core's treatment, so b and the atoms' spins compare the functionals more fairly. The field gradients weren't tested in that way. Quadrupole couplings of B, Zn, Ga, Ge and In may be somewhat off. Searching 47 defects again, with three times the random moves, found a state that was over 0.1 eV lower at 5 of their 154 stable charges (3%), all in oxides.", "definitions": "Couplings are for H = S·A·I, with the state's whole spin S, and include the sign of the isotope's magnetic moment. The isotropic part a is the contact term. The axial part b is half of the dipolar principal value of largest size, so an axial tensor has a + 2b along its axis and a − b across it. At g = 2, 28.0 MHz splits a line by 1 mT. Vzz is the electric field gradient's principal value of largest size, and η is |Vxx − Vyy|/|Vzz|. In the methods other than HSE06, b and Vzz are from the principal values whose axes lie nearest to HSE06's. An atom's spin is the net spin, in electrons, of all the space that is nearer to it than to any other atom, so a vacancy's is shared among its neighbours. The parts by angular momentum are those within its PAW sphere, which misses much of a diffuse orbital and can take in some of a neighbour's. Places are in Å from the defect's middle. They and the axes are in the Cartesian frame of the primitive cell below. A small v is a vacancy.", "notes": ["Spin lies in the d shell of Fe. Except in high-spin d⁵ and octahedral d³, the missing orbital term can change its couplings by up to a factor of three, or even their sign."], "structure_in_HSE06": {"in_words": "One Fe lies on a 6-fold site of Ti, with 6 O at 1.83 to 1.98 Å.", "atoms_as_element_x_y_z_spin": ["Fe 0.00 0.00 0.00 3.60", "O 0.00 0.00 -1.83 0.00", "O 0.00 0.00 1.83 0.00", "O 0.00 -1.92 -0.39 0.07", "O 0.00 1.92 -0.38 0.07", "O 1.94 0.00 0.41 0.07", "O -1.94 0.00 0.40 0.07"]}, "spin_on_all_atoms_by_element": {"HSE06": {"Fe": 3.6, "O": 0.31, "Ti": 0.09}, "DD-PBE0": {"Fe": 3.45, "O": 0.45, "Ti": 0.1}, "r²SCAN": {"Fe": 3.39, "O": 0.49, "Ti": 0.12}, "PBEsol": {"Fe": 3.14, "O": 0.69, "Ti": 0.17}}, "isotopes": {"⁵⁷Fe": {"I": "1/2", "γ/2π_MHz/T": 1.379, "natural_abundance_percent": 2.119, "tests_on_radicals": {"with pure d spin": {"all_electron_a_in_HSE06_MHz": -40.0, "VASP's_error_percent": {"HSE06": -3, "r²SCAN": 23, "PBEsol": 2}}}}, "¹⁷O": {"I": "5/2", "γ/2π_MHz/T": -5.774, "Q_barn": -0.0256, "natural_abundance_percent": 0.038, "tests_on_radicals": {"with s-like spin": {"all_electron_a_in_HSE06_MHz": -275, "VASP's_error_percent": {"HSE06": 3, "r²SCAN": 15, "PBEsol": 6}}, "with pure p spin": {"all_electron_a_in_HSE06_MHz": -58.8, "VASP's_error_percent": {"HSE06": 5, "r²SCAN": 69, "PBEsol": 19}}, "VASP's_error_in_b_in_HSE06_percent": 2}}, "⁴⁷Ti": {"I": "5/2", "γ/2π_MHz/T": -2.404, "Q_barn": 0.302, "natural_abundance_percent": 7.44, "tests_on_radicals": {"with pure d spin": {"all_electron_a_in_HSE06_MHz": 54.8, "VASP's_error_percent": {"HSE06": 21, "r²SCAN": -7}}, "with s-like spin": {"all_electron_a_in_HSE06_MHz": -40.1, "VASP's_error_percent": {"HSE06": -18, "r²SCAN": 28, "PBEsol": -20}}, "VASP's_error_in_b_in_HSE06_percent": 6}}}, "about_the_shells": "No symmetry was imposed on the runs. The approximate point group has those of the crystal's operations that keep the nearby atoms within 0.07 Å (0.2 Å in a flexible network, if its bonds match), and the main spins and their couplings within 15%, in HSE06 or on a mesh if one was run. Spins and tensors are averaged over it, since the supercell and its k-point often have less symmetry than the defect. Where they split like nuclei by more than that, the group found is too low. A shell is the nuclei of one element that lie about as far from the defect's middle and whose principal values match within about 5% of the largest, by symmetry or by chance. Its values are their mean, and its place, neighbours and axis are those of one of them. Only the defect's own atoms, those with the most spin and the most strongly coupled are given, and none that lies nearly as close to the defect's image in the next cell. The values are for one frozen structure, whose spin can be gathered on fewer atoms than ESR finds. A real centre that hops or tunnels between like distortions shows their average, and one on another of the host's sites may differ.", "approximate_point_group": "D2d", "shells": [{"nucleus": "⁵⁷Fe", "count": 1, "role": "the defect's own and the one with the most spin in HSE06", "place_Å": "0.00 0.00 0.00", "neighbours": "6 O at 1.83 to 1.98 Å", "spin_on_each_atom": {"HSE06": 3.599, "DD-PBE0": 3.453, "r²SCAN": 3.394, "PBEsol": 3.138}, "spin_in_its_sphere_in_HSE06": {"s": 0.011, "p": 0.025, "d": 3.538}, "isotropic_a_MHz": {"HSE06": -19.8, "DD-PBE0": -18.6, "r²SCAN": -15.8, "PBEsol": -15.5}, "core's_part_of_a_in_HSE06_MHz": -31.1, "axial_b_MHz": {"HSE06": -3.79, "DD-PBE0": -4.01, "r²SCAN": -3.93, "PBEsol": -4.03}, "principal_values_in_HSE06_MHz": [-27.4, -16.1, -16.1], "axis_of_b_in_HSE06": "0.00 0.00 1.00"}, {"nucleus": "¹⁷O", "count": 4, "place_Å": "0.00 -1.92 -0.39", "from_the_nearest_atom_with_the_most_spin_Å": 1.96, "neighbours": "2 Ti at 1.91 to 1.95 Å and 1 Fe at 1.96 Å", "spin_on_each_atom": {"HSE06": 0.073, "DD-PBE0": 0.082, "r²SCAN": 0.087, "PBEsol": 0.098}, "spin_in_its_sphere_in_HSE06": {"s": 0.006, "p": 0.056}, "isotropic_a_MHz": {"HSE06": -13.8, "DD-PBE0": -13.7, "r²SCAN": -15.2, "PBEsol": -13.1}, "core's_part_of_a_in_HSE06_MHz": 2.26, "axial_b_MHz": {"HSE06": -1.34, "DD-PBE0": -1.38, "r²SCAN": -1.36, "PBEsol": -1.18}, "principal_values_in_HSE06_MHz": [-16.4, -13.4, -11.4], "axis_of_b_in_HSE06": "0.00 0.97 0.25", "quadrupole_coupling_eQVzz/h_MHz": {"HSE06": -2.85, "DD-PBE0": -2.78, "r²SCAN": -2.66, "PBEsol": -2.59}, "η_in_HSE06": 0.2}, {"nucleus": "¹⁷O", "count": 2, "place_Å": "0.00 0.00 -1.83", "from_the_nearest_atom_with_the_most_spin_Å": 1.83, "neighbours": "1 Fe at 1.83 Å and 2 Ti at 2.01 Å", "spin_on_each_atom": {"HSE06": -0.002, "DD-PBE0": 0.036, "r²SCAN": 0.045, "PBEsol": 0.099}, "spin_in_its_sphere_in_HSE06": {"s": 0.002, "p": -0.006}, "isotropic_a_MHz": {"HSE06": -4.8, "DD-PBE0": -4.47, "r²SCAN": -5.46, "PBEsol": -3.51}, "core's_part_of_a_in_HSE06_MHz": -0.05, "axial_b_MHz": {"HSE06": 5.39, "DD-PBE0": 4.86, "r²SCAN": 4.57, "PBEsol": 4.16}, "principal_values_in_HSE06_MHz": [-15.0, 5.98, -5.35], "quadrupole_coupling_eQVzz/h_MHz": {"HSE06": -4.81, "DD-PBE0": -4.23, "r²SCAN": -4.01, "PBEsol": -3.08}, "η_in_HSE06": 0.57}, {"nucleus": "⁴⁷Ti", "count": 4, "place_Å": "0.00 -1.94 -2.34", "from_the_nearest_atom_with_the_most_spin_Å": 3.04, "neighbours": "6 O at 1.88 to 2.01 Å", "spin_on_each_atom": {"HSE06": 0.006, "DD-PBE0": 0.007, "r²SCAN": 0.008, "PBEsol": 0.013}, "spin_in_its_sphere_in_HSE06": {"s": 0.001, "p": 0.001, "d": 0.005}, "isotropic_a_MHz": {"HSE06": -0.76, "DD-PBE0": -0.77, "r²SCAN": -0.88, "PBEsol": -0.8}, "core's_part_of_a_in_HSE06_MHz": 0.06, "axial_b_MHz": {"HSE06": -0.22, "DD-PBE0": -0.23, "r²SCAN": -0.23, "PBEsol": -0.24}, "principal_values_in_HSE06_MHz": [-1.21, -0.58, -0.49], "axis_of_b_in_HSE06": "0.00 0.62 0.78", "quadrupole_coupling_eQVzz/h_MHz": {"HSE06": 4.49, "DD-PBE0": 4.35, "r²SCAN": 4.16, "PBEsol": 3.9}, "η_in_HSE06": 0.23}, {"nucleus": "⁴⁷Ti", "count": 4, "place_Å": "-3.78 0.00 -0.02", "from_the_nearest_atom_with_the_most_spin_Å": 3.78, "neighbours": "6 O at 1.89 to 2.01 Å", "spin_on_each_atom": {"HSE06": 0.014, "DD-PBE0": 0.017, "r²SCAN": 0.02, "PBEsol": 0.026}, "spin_in_its_sphere_in_HSE06": {"s": 0.001, "p": 0.001, "d": 0.015}, "isotropic_a_MHz": {"HSE06": -0.42, "DD-PBE0": -0.43, "r²SCAN": -0.59, "PBEsol": -0.31}, "core's_part_of_a_in_HSE06_MHz": 0.21, "axial_b_MHz": {"HSE06": -0.16, "DD-PBE0": -0.18, "r²SCAN": -0.19, "PBEsol": -0.22}, "principal_values_in_HSE06_MHz": [-0.74, -0.31, -0.21], "axis_of_b_in_HSE06": "0.99 0.00 0.16", "quadrupole_coupling_eQVzz/h_MHz": {"HSE06": -6.69, "DD-PBE0": -6.7, "r²SCAN": -6.8, "PBEsol": -6.84}, "η_in_HSE06": 0.93}, {"nucleus": "¹⁷O", "count": 4, "place_Å": "0.00 -3.78 -1.97", "from_the_nearest_atom_with_the_most_spin_Å": 4.27, "neighbours": "3 Ti at 1.88 to 2.01 Å", "spin_on_each_atom": {"HSE06": 0.002, "DD-PBE0": 0.003, "r²SCAN": 0.003, "PBEsol": 0.005}, "spin_in_its_sphere_in_HSE06": {"p": 0.001}, "isotropic_a_MHz": {"HSE06": -0.11, "DD-PBE0": -0.08, "r²SCAN": -0.13, "PBEsol": -0.02}, "core's_part_of_a_in_HSE06_MHz": 0.05, "axial_b_MHz": {"HSE06": -0.26, "DD-PBE0": -0.26, "r²SCAN": -0.27, "PBEsol": -0.27}, "principal_values_in_HSE06_MHz": [-0.63, 0.27, 0.03], "axis_of_b_in_HSE06": "0.00 0.87 0.49", "quadrupole_coupling_eQVzz/h_MHz": {"HSE06": -1.28, "DD-PBE0": -1.18, "r²SCAN": -1.03, "PBEsol": -0.89}, "η_in_HSE06": 0.71}, {"nucleus": "¹⁷O", "count": 8, "place_Å": "-1.89 1.88 -2.79", "from_the_nearest_atom_with_the_most_spin_Å": 3.85, "neighbours": "3 Ti at 1.93 to 1.98 Å", "spin_on_each_atom": {"HSE06": 0.001, "DD-PBE0": 0.002, "r²SCAN": 0.003, "PBEsol": 0.005}, "spin_in_its_sphere_in_HSE06": {"p": 0.001}, "isotropic_a_MHz": {"HSE06": -0.1, "DD-PBE0": -0.12, "r²SCAN": -0.19, "PBEsol": -0.18}, "core's_part_of_a_in_HSE06_MHz": 0.05, "axial_b_MHz": {"HSE06": -0.22, "DD-PBE0": -0.23, "r²SCAN": -0.24, "PBEsol": -0.3}, "principal_values_in_HSE06_MHz": [-0.53, 0.15, 0.09], "axis_of_b_in_HSE06": "0.43 -0.60 0.67", "quadrupole_coupling_eQVzz/h_MHz": {"HSE06": -1.3, "DD-PBE0": -1.2, "r²SCAN": -1.05, "PBEsol": -0.92}, "η_in_HSE06": 0.56}], "agreement_between_methods": {"about": "Each is against HSE06. The overlap is 1 − Σ|s − s′|/Σ(|s| + |s′|) over all atoms, and is 1 where their spins are the same. The counts and the mean are over the shells above that have a principal value of 5 MHz or more in HSE06, and the mean is of the changes' sizes, in the principal value whose axis lies nearest to that of HSE06's largest.", "DD-PBE0": {"overlap_of_the_atoms'_spins": 0.96, "shells_with_the_same_sign_of_a": "3 of 3", "same_strongest_shell": true, "mean_change_in_the_largest_principal_value_percent": 1}, "r²SCAN": {"overlap_of_the_atoms'_spins": 0.95, "shells_with_the_same_sign_of_a": "3 of 3", "same_strongest_shell": true, "mean_change_in_the_largest_principal_value_percent": 9}, "PBEsol": {"overlap_of_the_atoms'_spins": 0.88, "shells_with_the_same_sign_of_a": "3 of 3", "same_strongest_shell": true, "mean_change_in_the_largest_principal_value_percent": 7}}, "host_crystal": {"space_group": "I4_1/amd", "primitive_cell_Å": ["-3.7775 0.0000 0.0000", "0.0000 -3.7775 0.0000", "1.8888 1.8888 4.7904"], "supercell_matrix": [[2, -1, 2], [1, -2, -2], [4, 1, 1]], "nearest_image_Å": 12.8}, "run_times": ["a rough start in PBEsol or PBEsol+U, an HSE06 relaxation, and the couplings in HSE06 and then in the three other methods, in VASP (162 atoms): 17,443 s on 16 vCPUs (AMD EPYC)."]}